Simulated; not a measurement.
{"formula": "Sr2Zr7O16", "space_group": "R-3", "property": "surface energy and band edges", "of": {"face": "(0 0 0 1)", "termination": "3 O, with 3 Zr at 0.58 Å beneath it as cut"}, "method": {"name": "r²SCAN on a slab, with HSE06 for the band edges that are marked so", "program": "dft", "known_error": "In our tests on ten faces, ionisation energies were on average 0.4 eV off in HSE06 and 0.8 in r²SCAN, and up to 1.1 and 1.7 too low (MgO), and seven faces' affinities 0.3 and 0.4 eV off on average, and up to 0.9 and 1.2; the surface energy is untested."}, "notes": ["The band edges are the crystal's own, and leave out the face's states in the gap.", "The cut breaks 16.8 Zr–O (2.20 Å) bonds per nm², for the two new faces together.", "The slab is bare and stoichiometric. A learned potential (PET-OMat) chose its cut and starting positions, from which r²SCAN relaxed it, with its middle held. A reconstruction may have been missed.", "The remaining notes are on the crystal's structure and ground state.", "The gap in r²SCAN is typically 20 to 30% too narrow, by our tests."], "structure": {"cell": {"a": 6.417, "c": 26.833}, "sites": [["Sr", "6c", 0, 0, 0.3335], ["Zr", "3a", 0, 0, 0], ["Zr", "18f", 0.0015, 0.3715, 0.885], ["O", "6c", 0, 0, 0.2367], ["O", "6c", 0, 0, 0.4283], ["O", "18f", 0.0057, 0.2802, 0.9577], ["O", "18f", 0.0135, 0.2898, 0.1367]], "relaxed_in": "r²SCAN", "starting_structure": "a calculated one from the Materials Project", "slab": {"atoms": 150, "thickness_A": 26.8, "surface_cell": {"a": 6.42, "b": 11.11, "gamma": 90.0}}}, "values": {"surface_energy_J_per_m2": 1.28, "ionisation_energy_eV": 6.82, "electron_affinity_eV": 2.24, "ionisation_energy_hse06_eV": 7.49, "electron_affinity_hse06_eV": 1.82, "gap_at_face_eV": 3.98, "filled_surface_states_above_valence_top_eV": 0.61, "tensile_surface_stress_averaged_over_directions_N_per_m": 3.6, "outer_atoms_move_out_from_slab_middle_A": {"O": 0.04}}, "ground_state": {"method": "r²SCAN", "program": "dft", "energy_above_hull_meV_per_atom": 0, "magnetic_order": "none"}, "notes_on_the_results": {"notes": ["Relaxing doubles the face's cell."]}, "run_times": {"this_property": ["The learned potential PET-OMat, first guess at the structure, which DFT may not use (25 atoms): 15 s on 4 vCPUs (AMD EPYC).", "The learned potential PET-OMat, screening and relaxations of candidate slabs, 4 runs: from 2.5 min (at most 128 atoms, 1 face) to 14 min (at most 128 atoms, 13 faces) on 16 vCPUs, summing to 22 min.", "r²SCAN relaxation in a fixed cell (100 atoms, 4 k-points, cell with vacuum, 5 steps): 5 s on one H100 GPU.", "r²SCAN relaxation in a fixed cell, 7 runs (cell with vacuum): from 29 s (75 atoms, 6 k-points, 7 steps) to 3.1 min (150 atoms, 6 k-points, 5 steps) on 16 vCPUs, summing to 12 min.", "r²SCAN single point, 14 runs: from 7 s (50 atoms, 4 k-points, cell with vacuum) to 3.5 min (150 atoms, 6 k-points, cell with vacuum) on 16 vCPUs, summing to 13 min.", "r²SCAN single point, 2 runs (25 atoms): 8 s (48 k-points) and 31 s (60 k-points) on 4 vCPUs.", "r²SCAN single point with band energies, 4 runs (cell with vacuum): from 1.8 min to 4.9 min (both of those: 150 atoms, 6 k-points, bands at 14 k-points) on 16 vCPUs, summing to 11 min.", "r²SCAN single point with band energies (25 atoms, 25 k-points, bands at 1 k-point): 10 s on 4 vCPUs (Intel Xeon).", "HSE06 single point with band energies (25 atoms, 25 k-points, bands at 3 k-points): 17 s on 16 vCPUs (AMD EPYC).", "HSE06 single point, 4 runs (cell with vacuum): from 34 s (50 atoms, 4 k-points) to 4.7 min (100 atoms, 4 k-points) on 16 vCPUs, summing to 11 min.", "Together these used 19 vCPU-hours and 5 s of an H100.", "These runs were for 4 cuts of its faces together."]}}